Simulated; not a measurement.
{"formula": "PtTe", "space_group": "R-3m", "property": "sound speeds, the Debye temperature, and rough estimates of the thermal conductivity", "method": {"name": "Christoffel's equation for sound, starting from the crystal as relaxed in OFR2", "program": "VASP 6.6.1", "run_in": "OFR2", "by_quantity": ["Debye temperature, longitudinal speed of sound, transverse speed of sound: OFR2, from the elastic constants"], "in_general": "The elastic constants, from strained cells in the ground state's own method, give the speeds and the Debye temperature. Cahill's model gives the conductivity of a glass, and Slack's formula a rough one for the crystal, with no scattering calculated and the anharmonicity guessed from Poisson's ratio. In our test on 51 measured crystals, with r²SCAN's elastic constants, Slack's was typically off by a factor of 2.6, either way. The ground state's own program gives the stresses. Our own scripts fit the elastic constants to them, and apply the published formulas.", "caveats": ["OFR2 has no long-range dispersion forces, so any speed that rests on contacts between neutral layers, chains or molecules is unsure."]}, "notes": ["OFR2 has no long-range dispersion forces, so any speed that rests on contacts between neutral layers, chains or molecules is unsure."], "caution": "Some of these results are doubtful; see the notes after them.", "values": {"longitudinal_sound_speed_of_a_polycrystal_in_km/s": 2.91, "shear_sound_speed_of_a_polycrystal_in_km/s": 1.53, "Debye_mean_of_the_sound_speeds_in_km/s": 1.66, "highest_sound_speed_in_any_direction_in_km/s": 3.52, "lowest_sound_speed_in_any_direction_in_km/s": 1.21, "acoustic_impedance_of_a_polycrystal_in_MRayl": 34.1, "Debye_temperature_from_the_elastic_constants_in_K": 174, "least_lattice_thermal_conductivity_at_300_K_by_Cahill's_model_in_W/(m_K)": 0.4, "lattice_thermal_conductivity_at_300_K_by_Slack's_formula_in_W/(m_K)": null}, "structure": {"cell": {"a": 3.954, "c": 20.267}, "sites": [["Pt", "6c", 0, 0, 0.1303], ["Te", "6c", 0, 0, 0.4026]], "relaxed_in": "OFR2", "starting_structure": "a measured one from the Crystallography Open Database"}, "notes_on_the_results": {"notes": ["Sound, from the elastic constants by VASP's OFR2: in a polycrystal 2.91 km/s lengthwise and 1.53 in shear, from a bulk modulus of 62.4 GPa, a shear modulus of 27.4 GPa and a density of 11.72 g/cm³. Its acoustic impedance is 34.1 MRayl.", "The three waves' speeds in km/s are 3.45, 1.96 and 1.21 along a; 2.27, 1.48 and 1.48 along c. Over all directions they range from 1.21 to 3.52.", "Debye temperature: 174 K, from a mean speed of 1.66 km/s, which is over the single crystal's directions and weights the slowest waves most.", "Cahill's model gives 0.40 W/(m K) at 300 K for the conductivity that its lattice would have as a glass, which is roughly the least that it could have.", "In OFR2 it is a metal, whose electrons carry and scatter heat, so Slack's estimate is left out.", "A strain moves atoms by up to 0.06 Å, so a constant may depend on the strain's size."]}, "run_times": {"this_calculation": ["The learned potential PET-OMat, finite-difference Hessian to precondition DFT's relaxation, 5 runs (4 atoms): 7 to 13 s each on 4 vCPUs (AMD EPYC), summing to 57 s.", "VASP, OFR2 relaxation in a fixed cell for the elastic constants, 5 runs (4 atoms, 19×19×19 k-mesh): from 6.0 min (2 steps) to 89 min (3 steps) on 32 vCPUs (AMD EPYC), summing to 4.9 h.", "VASP, OFR2 single point for the elastic constants (4 atoms, 19×19×19 k-mesh): 5.1 min on 16 vCPUs (AMD EPYC).", "Together these used 157 vCPU-hours."]}}